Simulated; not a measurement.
{"guest": "B", "face": "ZrSi₂(021)", "about": "B in place of Si, from the face inwards. That bears on whether it gathers at the face of a growing film of ZrSi2, or is buried in it. The face was cut from the crystal with a = 3.70, b = 14.79, c = 3.67 Å, with Si outermost.", "method": "Plane-wave PAW DFT in VASP 6.6.1, with its usual datasets at 450 eV. rev-vdW-DF2 made the structures, from the proposals of the learned potential PET-MAD. RPBE, BEEF-vdW and r²SCAN+rVV10 are single points on those, with all lengths scaled to each one's own lattice. The face is an ideal one, in a small cell with no other defect, and energies are electronic unless they say otherwise. The slab is Zr16Si32, 12.2 Å thick with its lowest 16 atoms held, in a cell of 0.61 nm² by 25.7 Å. Its k-mesh is 3×3 for structures and 4×5 shifted for energies, which are extrapolated from a Gaussian smearing of 0.2 eV, and have a dipole correction. The slab's runs have no spin, and each state was tested for a magnet from one start in rev-vdW-DF2. Against rev-vdW-DF2's, lengths are +0.7% in RPBE, +0.0% in BEEF-vdW, -0.2% in r²SCAN+rVV10. The guest is counted from BH3 less 3/2 H2, in the gas, and the atom that it replaces from solid Si, which needn't be in equilibrium with this compound.", "search": "One Si atom was replaced in each of 4 of its planes, which belong to 2 unlike sublattices. Energies are compared within each. At each site, PET-MAD relaxed 32 starts up to 1.5 Å off the site, and DFT the lowest one or two that stayed within 2.4 Å of it and left the other atoms on theirs. Any structure in which whole planes of the film had slid was set aside, even if lower, since these values are for the unfaulted film. The guest may be lower between the atoms, on top of the face, or where a neighbour has filled the site, none of which is sought here, and nor is any barrier.", "known_errors": ["Our check against measurements, mostly quoted ones, had only lone atoms in pure metals, with no halogen and only two on a lattice site. It added the interstitials' zero-point energies. For the deepest H's energy against the enthalpy of solution in the bulk, in 14 cases (H), rev-vdW-DF2 was off by a mean 0.11 eV (24% of their mean size), and by 21% in the changes between them, which met our mark. The first figure is 42% in RPBE, 52% in BEEF-vdW and 23% in r²SCAN+rVV10. For the face's state against the deepest, beside the enthalpy of segregation, in 15 cases (C, S, Si and H), rev-vdW-DF2 was off by a mean 0.29 eV (23% of their mean size), and by 56% in the changes between them, which missed our mark. The first figure is 25% in RPBE, 25% in BEEF-vdW and 30% in r²SCAN+rVV10. Those on a lattice site were off by 0.70 eV (50%) and 0.75 eV (79%), against measurements that we had marked beforehand as weak.", "In random samples, the differences between a case's states and tops moved by a mean 0.01 eV (1% of their mean size) and at most 0.10 eV, in 174 cases, with two more k-points each way in rev-vdW-DF2. Lone atoms' formation energies then moved by a mean 0.01 eV (1% of their mean size) and at most 0.14 eV, in 171 cases. The Bader charges' grid wasn't tested.", "Our DFT code, a second code with its own datasets, differed on the energies between states and tops by a mean 0.02 eV (1% of their mean size) and at most 0.14 eV, in 122 cases, and in r²SCAN+rVV10 by a mean 0.02 eV (1% of their mean size) and at most 0.15 eV, in 122 cases. It didn't repeat the formation energies.", "On lattice sites, a larger slab moved those differences in rev-vdW-DF2 by a mean 0.11 eV (13% of their mean size) and at most 0.53 eV, in 18 cases, and the formation energies by a mean 0.09 eV (5% of their mean size) and at most 0.59 eV, in 20 cases.", "Between the atoms, a larger slab moved those differences in rev-vdW-DF2 by a mean 0.08 eV (4% of their mean size) and at most 0.37 eV, in 9 cases, and the formation energies by a mean 0.05 eV (4% of their mean size) and at most 0.20 eV, in 9 cases.", "With three times the starts, on the same potential, 1 of 119 states and 1 of 15 tops were new or over 0.05 eV lower."], "sites": [{"site_under_the_outermost_atoms_Å": 0.0, "sublattice": "A", "the_guest_lies": "in the site", "formation_energy_eV": {"rev-vdW-DF2": 0.18, "RPBE": 0.37, "BEEF-vdW": 0.3, "r²SCAN+rVV10": 0.2, "range": "0.19 eV, 72% of their mean size", "signs": "agree"}, "energy_over_that_at_5.6_Å_eV": {"rev-vdW-DF2": 0.64, "RPBE": 0.61, "BEEF-vdW": 0.63, "r²SCAN+rVV10": 0.68, "range": "0.07 eV, 11% of their mean size", "signs": "agree"}, "in_rev-vdW-DF2": {"move_off_the_site_Å": 0.52, "height_over_the_clean_face's_outermost_atoms_Å": -0.49, "nearest_neighbours_Å": {"Si": [1.95], "Zr": [2.44, 2.44]}, "bader_charge_e": -1.44, "largest_move_of_a_film_atom_Å": 0.11, "it_and_its_neighbours_Å": "B 0.00 0.00 -0.49; Si -0.07 -0.01 -2.44; Zr -1.16 -2.08 -1.02; Zr -1.94 1.39 -1.03"}}, {"site_under_the_outermost_atoms_Å": 0.4, "sublattice": "B", "the_guest_lies": "beside or over the vacancy, rather than in it", "formation_energy_eV": {"rev-vdW-DF2": 0.24, "RPBE": 0.39, "BEEF-vdW": 0.34, "r²SCAN+rVV10": 0.25, "range": "0.15 eV, 49% of their mean size", "signs": "agree"}, "energy_over_that_at_5.3_Å_eV": {"rev-vdW-DF2": -0.53, "RPBE": -0.63, "BEEF-vdW": -0.62, "r²SCAN+rVV10": -0.65, "range": "0.12 eV, 20% of their mean size", "signs": "agree"}, "in_rev-vdW-DF2": {"move_off_the_site_Å": 0.89, "height_over_the_clean_face's_outermost_atoms_Å": -1.27, "nearest_neighbours_Å": {"Si": [2.11, 2.12, 2.57], "Zr": [2.58, 2.59]}, "bader_charge_e": -1.1, "largest_move_of_a_film_atom_Å": 0.13, "it_and_its_neighbours_Å": "B 0.00 0.00 -1.27; Si 1.27 -1.60 -1.80; Si 0.47 1.99 -1.83; Si -1.57 -0.34 -3.27; Zr -1.41 -2.16 -1.27; Zr -2.20 1.37 -1.28"}}, {"site_under_the_outermost_atoms_Å": 5.3, "sublattice": "B", "the_guest_lies": "in the site", "formation_energy_eV": {"rev-vdW-DF2": 0.77, "RPBE": 1.02, "BEEF-vdW": 0.96, "r²SCAN+rVV10": 0.9, "range": "0.25 eV, 27% of their mean size", "signs": "agree"}, "in_rev-vdW-DF2": {"move_off_the_site_Å": 0.01, "height_over_the_clean_face's_outermost_atoms_Å": -5.3, "nearest_neighbours_Å": {"Si": [2.38, 2.38, 2.47, 2.49], "Zr": [2.74, 2.8, 2.83, 2.83]}, "bader_charge_e": -0.84, "largest_move_of_a_film_atom_Å": 0.23, "it_and_its_neighbours_Å": "B 0.00 0.00 -5.30; Si -1.08 1.51 -3.82; Si -0.33 -1.83 -3.82; Si 0.40 1.87 -6.87; Si 1.16 -1.54 -6.88; Zr -2.61 -0.59 -4.69; Zr -1.07 -0.25 -7.88; Zr 2.30 -1.34 -4.36; Zr 1.51 2.20 -4.36"}}, {"site_under_the_outermost_atoms_Å": 5.6, "sublattice": "A", "the_guest_lies": "in the site", "formation_energy_eV": {"rev-vdW-DF2": -0.46, "RPBE": -0.25, "BEEF-vdW": -0.33, "r²SCAN+rVV10": -0.48, "range": "0.23 eV, 61% of their mean size", "signs": "agree"}, "in_rev-vdW-DF2": {"move_off_the_site_Å": 0.28, "height_over_the_clean_face's_outermost_atoms_Å": -5.54, "nearest_neighbours_Å": {"Si": [2.1, 2.12]}, "bader_charge_e": -1.39, "largest_move_of_a_film_atom_Å": 0.22, "it_and_its_neighbours_Å": "B 0.00 0.00 -5.54; Si 1.76 0.39 -6.61; Si 0.31 0.07 -3.44"}}], "run_times": ["rev-vdW-DF2 single points on a crystal at several volumes in VASP, 2 runs (2 to 6 atoms): 395 to 877 s each on 16 vCPUs (AMD EPYC).", "RPBE single points on a crystal at several volumes in VASP, 2 runs (2 to 6 atoms): 23 to 248 s each on 16 vCPUs (AMD EPYC, Intel Xeon).", "BEEF-vdW single points on a crystal at several volumes in VASP, 2 runs (2 to 6 atoms): 395 to 932 s each on 16 vCPUs (AMD EPYC, Intel Xeon).", "r²SCAN+rVV10 single points on a crystal at several volumes in VASP, 2 runs (2 to 6 atoms): 367 to 2,069 s each on 16 vCPUs (AMD EPYC).", "a search with the learned potential PET-MAD, 5 runs (48 atoms): 33 to 48 s each on 16 vCPUs (AMD EPYC).", "rev-vdW-DF2 relaxation of a slab in VASP, with the learned potential PET-MAD choosing the steps, 8 runs (48 atoms): 374 to 902 s each on 16 vCPUs (AMD EPYC, Intel Xeon).", "rev-vdW-DF2 single point on a slab in VASP, with Bader's charges by critic2, 5 runs (48 atoms): 339 to 438 s each on 16 vCPUs (AMD EPYC, Intel Xeon).", "RPBE, BEEF-vdW and r²SCAN+rVV10 single points on a slab in VASP, 5 runs (48 atoms): 1,363 to 2,076 s each on 16 vCPUs (AMD EPYC).", "rev-vdW-DF2 test for spin in VASP, 5 runs (48 atoms): 748 to 939 s each on 16 vCPUs (AMD EPYC, Intel Xeon).", "rev-vdW-DF2 relaxation of a molecule, and its single points in four functionals, in VASP, 2 runs (2 to 4 atoms): 132 to 462 s each on 16 vCPUs (AMD EPYC)."]}